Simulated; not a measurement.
{"formula": "MgTiWO6", "space_group": "P-31c", "property": "relaxed structure and formation energy", "method": {"name": "r²SCAN", "program": "dft", "known_error": "On oxides and halides in our tests, it missed measured formation enthalpies by 0.07 eV per atom and volumes by 1% on average. Its competing phases and elements may have used one too. Put on one zero, their energies agreed within 0.13 meV per atom in nine of ten, but about one magnetic run in fifty ended in another state."}, "notes": ["A learned potential took the relaxation's first steps, and DFT finished it. No distortion of lower symmetry was looked for, except any that an order of spins or orbitals brings, so the crystal may be unstable against one.", "The values with spin–orbit coupling rest on a further run, with no atom moved. All the others leave it out.", "The hull is built from a list of measured and predicted phases of these elements, in the same method. Most of those were relaxed by a learned potential and then loosely by DFT, which in a few left the potential's cell as it was.", "In our tests the cohesive energies of 22 transition metals missed by 0.4 eV per atom on average, and a compound carries its elements' errors in proportion.", "The formation energy is relative to hcp Mg, ω-Ti (lower in r²SCAN than its usual form), bcc W and O₂ molecules.", "Our list of phases has no other structure of this formula, so none was compared.", "In a wide-gap oxide of Ti, V, Nb, Ta, Mo or W, the gap in r²SCAN is typically 0 to 15% below the measured edge of absorption, by our tests."], "values": {"formation_energy_eV_per_atom": -2.796, "energy_above_hull_meV_per_atom": 83, "cohesive_energy_eV_per_atom": 6.29, "band_gap_eV": 3.34, "gap_is_direct": false, "least_direct_gap_eV": 3.41, "density_g_per_cm3": 5.91, "volume_Å3_per_atom": 10.98, "magnetic_order": "none", "formation_energy_with_spin_orbit_eV_per_atom": -2.79, "band_gap_with_spin_orbit_eV": 3.3, "least_direct_gap_with_spin_orbit_eV": 3.32, "dimensions_of_bonding": 3, "is_polar": false, "nearest_neighbours_Å": {"W–O": 1.92, "Ti–O": 1.95, "Mg–O": 2.15}, "neighbours": {"Mg": "6 O at 2.15 Å [MgO₆ octahedron]", "Ti": "6 O at 1.95 Å [TiO₆ octahedron, angles 82 to 94°]", "W": "6 O at 1.92 Å [WO₆ octahedron, angles 84 to 93°]", "O": "1 W at 1.92 Å, 1 Ti at 1.95 Å and 1 Mg at 2.15 Å"}, "shortest_distances_of_other_pairs_Å": {"Ti–W": 2.91, "Mg–Ti": 3.68, "Mg–W": 3.68}, "lowest_mixture_of_other_formulas": [{"formula": "MgWO4", "space_group": "P2/c", "share_of_atoms": 0.667, "formation_energy_eV_per_atom": -2.655, "structure_is_from": "the Materials Project"}, {"formula": "TiO2", "space_group": "I4_1/amd", "share_of_atoms": 0.333, "formation_energy_eV_per_atom": -3.326, "structure_is_from": "the Materials Project"}], "energy_above_that_mixture_meV_per_atom": 83}, "structure": {"cell": {"a": 5.034, "c": 9.008}, "sites": [["Mg", "2b", 0, 0, 0], ["Ti", "2c", "1/3", "2/3", 0.25], ["W", "2d", "2/3", "1/3", 0.25], ["O", "12i", 0.0059, 0.3557, 0.6345]], "relaxed_in": "r²SCAN", "before_relaxation": {"source": "a calculated one from the Alexandria database", "space_group": "P-31c", "cell": {"a": 5.104, "c": 9.145}, "sites": [["Mg", "2b", 0, 0, 0], ["Ti", "2c", "1/3", "2/3", 0.25], ["W", "2d", "2/3", "1/3", 0.25], ["O", "12i", 0.0038, 0.3542, 0.6345]]}}, "notes_on_the_results": {"notes": ["Through its 6 O, Mg shares corners with 6 Ti and 6 W. Through its 6 O, Ti shares edges with 3 W, and corners with 6 Mg. Through its 6 O, W shares edges with 3 Ti, and corners with 6 Mg.", "The TiO₂ in the mixture lies 14 meV per atom below its usual form, which is in space group P4_2/mnm (COD 9001681).", "No moments survive from a start with parallel spins.", "The band gap is indirect, from a point near k = (0.18, 0, 0) to M. The least direct gap lies at a point near k = (0.21, 0, 0). Here k is in the reciprocal axes of the conventional cell."]}, "run_times": {"relaxation_and_ground_state": ["The learned potential PET-MAD, first guess at the structure, which DFT may not use (18 atoms): 12 s on 4 vCPUs (Intel Xeon).", "r²SCAN single point, 3 runs (18 atoms): from 8 s (48 k-points) to 16 s (256 k-points) on 4 vCPUs (AMD EPYC), summing to 35 s.", "r²SCAN relaxation (18 atoms, 48 k-points, 6 steps): 12 s on 4 vCPUs (AMD EPYC).", "r²SCAN single point with band energies, 3 runs (18 atoms, 48 k-points): from 10 s (bands at 21 k-points) to 15 s (bands at 51 k-points) on 4 vCPUs (AMD EPYC), summing to 38 s.", "r²SCAN+SOC single point with band energies (18 atoms, 48 k-points, bands at 11 k-points): 8 s on 16 vCPUs (AMD EPYC).", "Together these used 8.6 vCPU-minutes."]}}